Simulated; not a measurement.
{"formula": "Hf5S8", "space_group": "R-3m", "property": "surface energy and work function", "of": {"face": "(0 1 -1 2)", "terminations": ["Hf3S4, with Hf2S4 at 2.55 Å beneath it as cut", "Hf2S4, with Hf3S4 at 2.55 Å beneath it as cut"]}, "method": {"name": "r²SCAN on a slab", "program": "dft", "known_error": "In our r²SCAN tests, work functions were 0.2 eV too low on average and up to 0.7 (37 faces of 16 crystals), and five elements' mean surface energies within 21% of measurement; compounds' are untested."}, "notes": ["The surface stress is rough: in our test on one face of a metal, it went from 0.8 to 1.9 N/m with the mesh and the thickness.", "The cut breaks 9.6 Hf–S (2.53 to 2.58 Å) bonds per nm², for the two new faces together.", "The slab's two sides differ, so its energy and stress are their means, and any pair of numbers is in the order of the terminations.", "The slab is bare and stoichiometric. A learned potential (PET-OMat) chose its cut and starting positions, from which r²SCAN relaxed it, with its middle held. A reconstruction may have been missed, and no other thickness was tried.", "The values leave out spin–orbit coupling."], "caution": "The crystal's structure or ground state is in some doubt; see the notes after the results.", "values": {"mean_surface_energy_J_per_m2": 0.57, "work_function_eV": [3.67, 4.44], "mean_tensile_surface_stress_averaged_over_directions_N_per_m": 1.1, "outer_atoms_move_out_from_slab_middle_A": [{"S": {"least": 0.12, "greatest": 0.35}, "Hf": -0.22}, {"S": {"least": -0.04, "greatest": 0.49}, "Hf": -0.21}]}, "structure": {"cell": {"a": 7.187, "c": 17.764}, "sites": [["Hf", "3a", 0, 0, 0], ["Hf", "3b", 0, 0, 0.5], ["Hf", "9d", 0.5, 0, 0.5], ["S", "6c", 0, 0, 0.2479], ["S", "18h", 0.1647, 0.8353, 0.5855]], "relaxed_in": "r²SCAN", "starting_structure": "a guess, made by putting other elements into another crystal's structure, and relaxing or resizing it with learned potentials", "slab": {"atoms": 39, "thickness_A": 15.3, "surface_cell": {"a": 7.19, "b": 7.23, "gamma": 90.0}}}, "ground_state": {"method": "r²SCAN", "program": "dft", "energy_above_hull_meV_per_atom": 0, "magnetic_order": "none"}, "notes_on_the_results": {"notes": ["The remaining notes are on the crystal's structure and ground state.", "Learned potentials relaxed some other structures of this formula and put them higher, and DFT didn't calculate them, so one may still be lower."]}, "run_times": {"this_property": ["The learned potential PET-OMat, first guess at the structure, which DFT may not use (13 atoms): 8 s on 4 vCPUs (AMD EPYC).", "The learned potential PET-OMat, screening and relaxations of candidate slabs, 3 runs (at most 112 atoms): from 81 s (1 face) to 5.0 min (13 faces) on 16 vCPUs (AMD EPYC), summing to 8.1 min.", "r²SCAN relaxation in a fixed cell, 4 runs (cell with vacuum): from 28 s (26 atoms, 36 k-points, 5 steps) to 90 s (39 atoms, 30 k-points, 7 steps) on 16 vCPUs (AMD EPYC), summing to 4.4 min.", "r²SCAN single point, 8 runs: from 24 s (13 atoms, 704 k-points) to 1.9 min (26 atoms, 440 k-points) on 16 vCPUs (AMD EPYC), summing to 8.2 min.", "Together these used 5.5 vCPU-hours.", "These runs were for 4 cuts of its faces together."]}}